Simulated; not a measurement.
{"formula": "Cs2CuH3", "space_group": "P6_3/mmc", "property": "band gap", "method": {"name": "HSE06, without phonons or spin–orbit coupling, but for the values that name the coupling", "program": "dft", "known_error": "In our tests on 80 compounds of Cu or Ag, HSE06 missed the measured gap by 0.35 eV on average, and was usually too narrow."}, "notes": ["HSE06's band edges were sought on its k-mesh, at points where the ground state's bands lie at or near their edges, and where its own levels pointed to a narrower gap. So a place that symmetry doesn't fix is usually taken from those bands, and is only rough.", "Coordinates of k are in the reciprocal axes of the conventional cell."], "caution": "The crystal's structure or ground state is in some doubt; see the notes after the results.", "values": {"band_gap_eV": 2.94, "gap_type": "indirect", "valence_top_at": "K", "conduction_bottom_at": "near k = (0, 0, 0.37)", "least_direct_gap_eV": 3.3, "least_direct_gap_at": "near k = (0.33, 0.33, 0.44)", "band_gap_with_spin_orbit_eV": 2.93}, "structure": {"cell": {"a": 6.658, "c": 7.39}, "sites": [["Cs", "2a", 0, 0, 0], ["Cs", "2c", "1/3", "2/3", 0.25], ["Cu", "2d", "1/3", "2/3", 0.75], ["H", "6h", 0.8041, 0.6082, 0.25]], "relaxed_in": "r²SCAN+rVV10", "starting_structure": "a calculated one, made by putting other elements into a structure from the Materials Project or the Crystallography Open Database and relaxing it with the learned potential PET-OMat"}, "ground_state": {"method": "r²SCAN+rVV10", "program": "dft", "energy_above_hull_meV_per_atom": 59, "band_gap_eV": 2.03, "magnetic_order": "none"}, "notes_on_the_results": {"notes": ["The gap with spin–orbit coupling is HSE06's, less the 0.01 eV that the coupling takes from the gap in r²SCAN on this structure.", "The remaining notes are on the crystal's structure and ground state.", "Another structure of this formula, one from Alexandria in space group C2/c, lies 14 meV per atom below the crystal."]}, "run_times": {"this_property": ["HSE06 single point with band energies (12 atoms, 48 k-points, bands at 9 k-points): 22 s on 16 vCPUs (AMD EPYC).", "r²SCAN single point, 2 runs (12 atoms): 5 s (48 k-points) and 11 s (180 k-points) on 4 vCPUs.", "r²SCAN single point with band energies, 3 runs (12 atoms, 48 k-points): from 9 s (bands at 35 k-points) to 18 s (bands at 54 k-points) on 4 vCPUs, summing to 39 s.", "r²SCAN+SOC single point with band energies (12 atoms, 48 k-points, with a search for the band edges over many further k-points): 7 s on 16 vCPUs (Intel Xeon).", "Together these used 11 vCPU-minutes.", "Of these, the runs added for a study of the band edges with spin–orbit coupling (methods run: r²SCAN, r²SCAN+SOC) used 5.5 vCPU-minutes.", "A calculation may also rest on runs that weren't added for it."]}}